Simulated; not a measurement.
{"formula": "La2GeI2", "space_group": "R-3m", "property": "refractive index and optical absorption", "method": {"name": "r²SCAN+rVV10 by independent particles, moved to HSE06's gap, without excitons, local fields, phonons or spin–orbit coupling", "program": "dft", "known_error": "In our tests on 54 crystals with direct gaps over 1.2 eV, it missed the refractive index measured below the gap by 3% on average, while Abbe numbers were about a quarter too high, and absorption near the edge was often only half the measured."}, "notes": ["Local fields would lower the index and the absorption most for light polarised perpendicular to its layers. In our tests on four layered semiconductors, that index less the one within the layers was 0.2 to 0.6 too high, so a large birefringence may be half the real one, and a small one many times too small or of the wrong sign. If p, d or f levels of I form a band edge, spin–orbit coupling mixes them, which can brighten a weak or forbidden transition, though not one that parity forbids, and can shrink the spread between polarisations. r²SCAN+rVV10 misplaces the f levels of La, so the transitions from or to them are unreliable.", "Coordinates of k are in the reciprocal axes of the conventional cell."], "caution": "Some of these results are doubtful; see the notes after them.", "structure": {"cell": {"a": 4.47, "c": 32.493}, "sites": [["La", "6c", 0, 0, 0.3851], ["Ge", "3a", 0, 0, 0], ["I", "6c", 0, 0, 0.2183]], "relaxed_in": "r²SCAN+rVV10", "starting_structure": "a measured one from the Crystallography Open Database"}, "values": {"refractive_index_at_long_wavelengths": 3.34, "electronic_permittivity": 11.1, "refractive_index_at_589_nm": 2.72, "refractive_index_at_589_nm_by_polarisation": {"across c": 2.55, "along c": 3.05}, "birefringence_at_long_wavelengths": 0.732, "birefringence_at_589_nm": 0.498, "abbe_number": null, "onset_of_direct_absorption_at_1_per_μm_eV": 0.76, "onset_above_band_gap_eV": 0.06, "onset_of_direct_absorption_at_10_per_μm_eV": 0.8, "direct_absorption_at_589_nm_per_μm": 20, "efficiency_of_an_ideal_solar_cell_0.5_μm_thick_by_direct_absorption_percent": 22.1}, "ground_state": {"method": "r²SCAN+rVV10", "program": "dft", "energy_above_hull_meV_per_atom": 0, "magnetic_order": "none"}, "notes_on_the_results": {"notes": ["Every transition is moved up by 0.17 eV, which makes the least direct gap 0.76 eV, as in HSE06. The band gap in HSE06 is 0.70 eV, and without phonons nothing is absorbed between the two.", "The transition across r²SCAN+rVV10's least direct gap, at the zone-boundary point k = (0.5, 0, 0.5), is weak: its Kane energy 2|p|²/m is 0.86 eV, as a mean over polarisations (1.3 across c and 0.00 along c). No transition at that point up to 3.0 eV higher has a mean Kane energy of 1 eV. But absorption is strong just above that gap, so the transition across the least direct gap doesn't describe the edge.", "Some polarisation reaches 1 per μm at 0.76 eV, and at 1.06 eV all of them do, a spread of 0.30 eV. By axis, it is first reached at 0.76 eV across c and 1.06 eV along c.", "Up to 8 eV, the mean ε₂, smoothed, has 5 peaks, of which the lowest in energy and the most prominent are 10 at 0.9 eV, 7.5 at 4.4 eV, 6.6 at 5.2 eV and 9.2 at 6.2 eV.", "Light of 589 nm lies above the direct gap, so the index there is the real part of a complex one, which we haven't tested and which can change fast with the wavelength. The mean index doesn't rise from 656 nm to 486, where it is 2.62 and 2.48, so it has no Abbe number.", "Sunlight (AM1.5G) offers 60.7 mA/cm² above the band gap of 0.70 eV, of which a film 500 nm thick on a mirror, with no reflection at its front, absorbs 56.9 by direct transitions. With only the radiative loss of a perfect absorber with that gap, a film's efficiency would be 22.1%.", "Where absorption is strong near so narrow a direct gap, a small error in that gap changes the index greatly, even at long wavelengths. So the index, the permittivity and any birefringence may be far off.", "Spin–orbit coupling, which is left out, narrows the band gap by 0.10 eV, but hardly changes the least direct one.", "The onsets share the error of HSE06's gap. In our tests on 27 semiconductors to which it gave under 1 eV, HSE06 missed the measured gap by 0.2 eV on average.", "The remaining notes are on the crystal's structure and ground state.", "At its size, the gap in r²SCAN+rVV10 is typically 20 to 40% too narrow, by our tests, and can be under half the real one."]}, "run_times": {"this_property": ["HSE06 single point with band energies (5 atoms, 100 k-points, bands at 3 k-points): 21 s on 16 vCPUs (AMD EPYC).", "r²SCAN+rVV10 single point with independent-particle optics, 2 runs (5 atoms, 242 k-points): 21 s (1 k-point for the optics, 34 empty bands) and 5.2 min (57 empty bands) on 4 vCPUs (AMD EPYC).", "Together these used 28 vCPU-minutes."]}}